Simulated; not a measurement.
{"property": "hyperfine couplings of a paramagnetic defect, as ESR and ENDOR would see them", "host": "β-Ga₂O₃", "formula": "Ga2O3", "defect": "Fe on a site of Ga next to an interstitial Li", "symbol": "Fe_Ga–Li_i", "charge": 0, "spin_S": "2", "lies_on": "site 2 of Ga's 2 kinds (6 O at a mean 2.00 Å in the crystal)", "method": "Every coupling is calculated by DFT, and not measured, in the plane-wave PAW program VASP 6.6.1 (a patched build), with the tensors as in Szász, Hornos, Marsman and Gali (Phys. Rev. B 88, 075202). Each is under its method's name: the screened hybrid HSE06; DD-PBE0, an unscreened hybrid with a share of 1/ε∞ = 0.265 of exact exchange (with ε∞ from r²SCAN in our DFT code); the meta-GGA r²SCAN; or the GGA PBEsol. With less exact exchange a trapped carrier tends to spread further. The cell has 170 sites, on r²SCAN's lattice from our DFT code, with one mean-value k-point, a cutoff of 435 eV and the PAW files Fe_pv, Ga_d_GW, Li_sv_GW and O. The starting structure and the spin came from an earlier search over sites, shapes and spins, in r²SCAN and HSE06 in our DFT code. HSE06 relaxed it at that spin, aiming at forces under 0.05 eV/Å. Each method was then made self-consistent at that one structure and spin, from HSE06's orbitals. To show the one k-point's error, which is probably smaller in the hybrids, PBEsol was also run on a 2×2×2 Monkhorst–Pack mesh. The contact term includes VASP's perturbative term for the core's polarisation at Fe and O, which VASP finds with a GGA's potential in every method. It leaves out the frozen core's polarisation at Ga. No zero-field splitting is given, since this method can't give one for spins on heavier atoms or on separate anions. The calculation is scalar-relativistic, with no spin–orbit coupling, and so has no g shift and no orbital term. It has no vibrations either. Nuclear spins, moments and abundances are from EasySpin's table, after Stone (IAEA INDC(NDS)-0658 and 0650).", "lab_check": "For transition-metal guests' own nuclei, the method missed its check against 28 measured couplings: HSE06's median error in a coupling's size was 39%, with 8 within 30%. DD-PBE0's was 39%, r²SCAN's 51% and PBEsol's 48%. Even the 16 d³ and d⁵ ions of V to Fe, which have little orbital moment, were all too small in size in HSE06, by 30 to 57%. The 5 d⁷ and d⁸ ions of Co, Ni and Cu, whose orbital term is left out, were all too large, by 15 to 216%. For nuclei other than transition-metal guests' own, the method passed its check against 73 measured couplings of 45 centres: HSE06's median error in a coupling's size was 7%, with 65 within 30%. DD-PBE0's was 7%, r²SCAN's 10% and PBEsol's 19%. HSE06's median error in 16 measured quadrupole couplings' sizes was 8%, and 58 of 71 centres had the point group of their source's model. Signs weren't checked, and many of the measured values were read from abstracts or from others' tables. Another 8 measured centres have no finished calculation.", "known_error": "In tests in HSE06 on a few centres, the largest coupling of the atom with the most spin changed by up to 7% in a cell twice as large (5 centres, in SiC, AlN, Si₃N₄ and HfO₂), by up to 3% with a higher cutoff and finer grids (9 centres), and by under 1% when relaxed further (10). In the first two of those tests, weaker couplings changed by up to 11% and 6%. All of those were at the Γ point. For five more centres in smaller cells of InGaZnO₄, In₂O₃ and ZnO, three of them at a mean-value point, the higher cutoff and finer grids changed none by over 4%. In narrower gaps the spin reaches further, and the errors are larger: for Se⁺ in Si, in PBEsol, 512 sites on a mesh changed the nearest Si's coupling by about 20%, and a weaker one by over a factor of two. Each PAW file was tested on a few small radicals or free ions, against all-electron X2C in PySCF in the same functional, with the coupling's operator by our own code. Each isotope below has VASP's error in a for the worst test with s-like spin, and for the worst with pure p or d spin, whose a comes from polarisation alone, where there was such a test. Those errors are percentages of the all-electron HSE06 value, and a positive one lies on the side away from zero. With p or d spin, much of r²SCAN's and PBEsol's difference from HSE06 in a is this error in the core's treatment, so b and the atoms' spins compare the functionals more fairly. The field gradients weren't tested in that way. Quadrupole couplings of B, Zn, Ga, Ge and In may be somewhat off. Searching 61 defects again, with three times the random moves, found a lower state at 7 of their 183 stable charges (4%).", "definitions": "Couplings are for H = S·A·I, with the state's whole spin S, and include the sign of the isotope's magnetic moment. The isotropic part a is the contact term. The axial part b is half of the dipolar principal value of largest size, so an axial tensor has a + 2b along its axis and a − b across it. At g = 2, 28.0 MHz splits a line by 1 mT. Vzz is the electric field gradient's principal value of largest size, and η is |Vxx − Vyy|/|Vzz|. In the methods other than HSE06, b and Vzz are from the principal values whose axes lie nearest to HSE06's. An atom's spin is the net spin, in electrons, of all the space that is nearer to it than to any other atom, so a vacancy's is shared among its neighbours. The parts by angular momentum are those within its PAW sphere, which misses much of a diffuse orbital and can take in some of a neighbour's. Places are in Å from the defect's middle. They and the axes are in the Cartesian frame of the primitive cell below. A small v is a vacancy.", "notes": ["In PBEsol on the mesh a level is partly filled, or a filled one lies above an empty one, so there the state isn't a gapped ground state at this spin.", "Spin lies in the d shell of Fe. Except in high-spin d⁵ and octahedral d³, the missing orbital term can change its couplings by up to a factor of three, or even their sign.", "The quadrupole coupling of Li may be somewhat too large. "], "structure_in_HSE06": {"in_words": "One Fe lies on a 6-fold site of Ga, with 6 O at 1.94 to 2.22 Å and 1 Li at 2.23 Å. One Li lies between the sites, with 4 O at 1.79 to 2.20 Å, 1 Fe at 2.23 Å and 1 Ga at 2.37 Å. Those two atoms are 2.23 Å apart.", "atoms_as_element_x_y_z_spin": ["Fe -0.75 0.00 0.82 3.68", "Li 0.75 0.00 -0.82 0.00", "O 2.33 0.00 -1.66 0.00", "O -0.19 1.57 -0.60 0.04", "O -0.19 -1.57 -0.59 0.04", "O -2.60 0.00 0.24 0.07", "O -0.69 1.64 2.10 0.04", "O -0.68 -1.64 2.11 0.04", "O 1.42 0.00 1.28 0.04", "Ga 2.91 0.00 0.15 0.00", "Ga -0.73 1.56 -2.34 0.00", "Ga -0.73 -1.57 -2.34 0.00"]}, "spin_on_all_atoms_by_element": {"HSE06": {"Fe": 3.68, "Ga": 0.02, "Li": 0.0, "O": 0.3}, "DD-PBE0": {"Fe": 3.69, "Ga": 0.02, "Li": 0.0, "O": 0.29}, "r²SCAN": {"Fe": 3.63, "Ga": 0.02, "Li": 0.0, "O": 0.35}, "PBEsol": {"Fe": 3.6, "Ga": 0.0, "Li": 0.0, "O": 0.41}, "PBEsol on the mesh": {"Fe": 3.62, "Ga": -0.02, "Li": 0.0, "O": 0.4}}, "isotopes": {"⁵⁷Fe": {"I": "1/2", "γ/2π_MHz/T": 1.379, "natural_abundance_percent": 2.119, "tests_on_radicals": {"with pure d spin": {"all_electron_a_in_HSE06_MHz": -40.0, "VASP's_error_percent": {"HSE06": -3, "r²SCAN": 23, "PBEsol": 2}}}}, "⁷Li": {"I": "3/2", "γ/2π_MHz/T": 16.548, "Q_barn": -0.04, "natural_abundance_percent": 92.41, "tests_on_radicals": {"with s-like spin": {"all_electron_a_in_HSE06_MHz": 385, "VASP's_error_percent": {"HSE06": -5, "r²SCAN": -7, "PBEsol": -4}}}}, "¹⁷O": {"I": "5/2", "γ/2π_MHz/T": -5.774, "Q_barn": -0.0256, "natural_abundance_percent": 0.038, "tests_on_radicals": {"with s-like spin": {"all_electron_a_in_HSE06_MHz": -275, "VASP's_error_percent": {"HSE06": 3, "r²SCAN": 15, "PBEsol": 6}}, "with pure p spin": {"all_electron_a_in_HSE06_MHz": -58.8, "VASP's_error_percent": {"HSE06": 5, "r²SCAN": 69, "PBEsol": 19}}, "VASP's_error_in_b_in_HSE06_percent": 2}}, "⁶⁹Ga": {"I": "3/2", "γ/2π_MHz/T": 10.248, "Q_barn": 0.171, "natural_abundance_percent": 60.108, "tests_on_radicals": {"with s-like spin": {"all_electron_a_in_HSE06_MHz": 1783, "VASP's_error_percent": {"HSE06": -1, "r²SCAN": -3, "PBEsol": 0}}, "with pure p spin": {"all_electron_a_in_HSE06_MHz": -310, "VASP's_error_percent": {"HSE06": 22, "r²SCAN": 31, "PBEsol": 5}}, "VASP's_error_in_b_in_HSE06_percent": -2}}}, "about_the_shells": "No symmetry was imposed on the runs. The approximate point group has those of the crystal's operations that keep the nearby atoms within 0.07 Å (0.2 Å in a flexible network, if its bonds match), and the main spins and their couplings within 15%, in HSE06 or on a mesh if one was run. Spins and tensors are averaged over it, since the supercell and its k-point often have less symmetry than the defect. Where they split like nuclei by more than that, the group found is too low. A shell is the nuclei of one element that lie about as far from the defect's middle and whose principal values match within about 5% of the largest, by symmetry or by chance. Its values are their mean, and its place, neighbours and axis are those of one of them. Only the defect's own atoms, those with the most spin and the most strongly coupled are given, and none that lies nearly as close to the defect's image in the next cell. The values are for one frozen structure, whose spin can be gathered on fewer atoms than ESR finds. A real centre that hops or tunnels between like distortions shows their average, and one on another of the host's sites may differ.", "approximate_point_group": "Cs", "shells": [{"nucleus": "⁵⁷Fe", "count": 1, "role": "the defect's own and the one with the most spin in HSE06", "place_Å": "-0.75 0.00 0.82", "neighbours": "6 O at 1.94 to 2.22 Å and 1 Li at 2.23 Å", "spin_on_each_atom": {"HSE06": 3.684, "DD-PBE0": 3.689, "r²SCAN": 3.633, "PBEsol": 3.595, "PBEsol on the mesh": 3.618}, "spin_in_its_sphere_in_HSE06": {"s": 0.015, "p": 0.02, "d": 3.62}, "isotropic_a_MHz": {"HSE06": -21.2, "DD-PBE0": -21.5, "r²SCAN": -18.0, "PBEsol": -18.4, "PBEsol on the mesh": -18.3}, "core's_part_of_a_in_HSE06_MHz": -31.0, "axial_b_MHz": {"HSE06": 5.62, "DD-PBE0": 5.62, "r²SCAN": 5.2, "PBEsol": 4.79, "PBEsol on the mesh": 4.63}, "principal_values_in_HSE06_MHz": [-30.1, -23.5, -9.94], "axis_of_b_in_HSE06": "0.88 0.00 0.47"}, {"nucleus": "⁷Li", "count": 1, "role": "the defect's own", "place_Å": "0.75 0.00 -0.82", "from_the_nearest_atom_with_the_most_spin_Å": 2.23, "neighbours": "4 O at 1.79 to 2.20 Å, 1 Fe at 2.23 Å and 1 Ga at 2.37 Å", "spin_on_each_atom": {"HSE06": -0.003, "DD-PBE0": -0.003, "r²SCAN": -0.003, "PBEsol": -0.002, "PBEsol on the mesh": -0.001}, "spin_in_its_sphere_in_HSE06": {"p": -0.001}, "isotropic_a_MHz": {"HSE06": -0.73, "DD-PBE0": -0.73, "PBEsol": -1.23, "PBEsol on the mesh": -1.09}, "axial_b_MHz": {"HSE06": 2.47, "DD-PBE0": 2.48, "r²SCAN": 2.43, "PBEsol": 2.42, "PBEsol on the mesh": 2.45}, "principal_values_in_HSE06_MHz": [4.21, -3.25, -3.16], "axis_of_b_in_HSE06": "-0.67 0.00 0.75", "quadrupole_coupling_eQVzz/h_MHz": {"HSE06": -0.4, "DD-PBE0": -0.4, "r²SCAN": -0.4, "PBEsol": -0.39, "PBEsol on the mesh": -0.38}, "η_in_HSE06": 0.3}, {"nucleus": "¹⁷O", "count": 1, "place_Å": "-2.60 0.00 0.24", "from_the_nearest_atom_with_the_most_spin_Å": 1.94, "neighbours": "2 Ga at 1.81 Å and 1 Fe at 1.94 Å", "spin_on_each_atom": {"HSE06": 0.074, "DD-PBE0": 0.073, "r²SCAN": 0.089, "PBEsol": 0.113, "PBEsol on the mesh": 0.115}, "spin_in_its_sphere_in_HSE06": {"s": 0.005, "p": 0.042}, "isotropic_a_MHz": {"HSE06": -12.9, "DD-PBE0": -12.8, "r²SCAN": -16.2, "PBEsol": -14.7, "PBEsol on the mesh": -14.5}, "core's_part_of_a_in_HSE06_MHz": 1.75, "axial_b_MHz": {"HSE06": -1.28, "DD-PBE0": -1.28, "r²SCAN": -1.38, "PBEsol": -1.24, "PBEsol on the mesh": -1.27}, "principal_values_in_HSE06_MHz": [-15.4, -12.4, -10.8], "axis_of_b_in_HSE06": "0.95 0.00 0.31", "quadrupole_coupling_eQVzz/h_MHz": {"HSE06": 5.76, "DD-PBE0": 5.75, "r²SCAN": 5.61, "PBEsol": 5.54, "PBEsol on the mesh": 5.53}, "η_in_HSE06": 0.5}, {"nucleus": "¹⁷O", "count": 2, "place_Å": "-0.19 -1.57 -0.59", "from_the_nearest_atom_with_the_most_spin_Å": 2.19, "neighbours": "2 Ga at 1.83 to 1.93 Å, 1 Li at 1.84 Å and 1 Fe at 2.19 Å", "spin_on_each_atom": {"HSE06": 0.039, "DD-PBE0": 0.038, "r²SCAN": 0.045, "PBEsol": 0.059, "PBEsol on the mesh": 0.06}, "spin_in_its_sphere_in_HSE06": {"s": 0.005, "p": 0.026}, "isotropic_a_MHz": {"HSE06": -10.3, "DD-PBE0": -10.2, "r²SCAN": -11.5, "PBEsol": -10.5, "PBEsol on the mesh": -10.5}, "core's_part_of_a_in_HSE06_MHz": 1.02, "axial_b_MHz": {"HSE06": -1.78, "DD-PBE0": -1.77, "r²SCAN": -1.9, "PBEsol": -2.11, "PBEsol on the mesh": -2.16}, "principal_values_in_HSE06_MHz": [-13.8, -8.95, -8.03], "axis_of_b_in_HSE06": "-0.36 0.72 0.60", "quadrupole_coupling_eQVzz/h_MHz": {"HSE06": -4.71, "DD-PBE0": -4.7, "r²SCAN": -4.56, "PBEsol": -4.47, "PBEsol on the mesh": -4.44}, "η_in_HSE06": 0.8}, {"nucleus": "¹⁷O", "count": 2, "place_Å": "-0.69 1.64 2.10", "from_the_nearest_atom_with_the_most_spin_Å": 2.09, "neighbours": "3 Ga at 1.85 to 2.03 Å and 1 Fe at 2.09 Å", "spin_on_each_atom": {"HSE06": 0.044, "DD-PBE0": 0.043, "r²SCAN": 0.051, "PBEsol": 0.064, "PBEsol on the mesh": 0.065}, "spin_in_its_sphere_in_HSE06": {"s": 0.004, "p": 0.028}, "isotropic_a_MHz": {"HSE06": -9.41, "DD-PBE0": -9.38, "r²SCAN": -11.0, "PBEsol": -10.0, "PBEsol on the mesh": -9.6}, "core's_part_of_a_in_HSE06_MHz": 1.2, "axial_b_MHz": {"HSE06": -1.97, "DD-PBE0": -1.96, "r²SCAN": -2.15, "PBEsol": -2.33, "PBEsol on the mesh": -2.39}, "principal_values_in_HSE06_MHz": [-13.3, -7.98, -6.89], "axis_of_b_in_HSE06": "0.09 0.82 0.56", "quadrupole_coupling_eQVzz/h_MHz": {"HSE06": -2.95, "DD-PBE0": -2.94, "r²SCAN": -2.83, "PBEsol": -2.73, "PBEsol on the mesh": -2.68}, "η_in_HSE06": 0.98}, {"nucleus": "¹⁷O", "count": 1, "place_Å": "1.42 0.00 1.28", "from_the_nearest_atom_with_the_most_spin_Å": 2.22, "neighbours": "3 Ga at 1.87 to 2.10 Å, 1 Li at 2.20 Å and 1 Fe at 2.22 Å", "spin_on_each_atom": {"HSE06": 0.039, "DD-PBE0": 0.038, "r²SCAN": 0.045, "PBEsol": 0.053, "PBEsol on the mesh": 0.054}, "spin_in_its_sphere_in_HSE06": {"s": 0.004, "p": 0.022}, "isotropic_a_MHz": {"HSE06": -9.71, "DD-PBE0": -9.66, "r²SCAN": -11.5, "PBEsol": -10.4, "PBEsol on the mesh": -10.0}, "core's_part_of_a_in_HSE06_MHz": 0.86, "axial_b_MHz": {"HSE06": -1.63, "DD-PBE0": -1.63, "r²SCAN": -1.83, "PBEsol": -1.97, "PBEsol on the mesh": -2.02}, "principal_values_in_HSE06_MHz": [-13.0, -8.07, -8.07], "axis_of_b_in_HSE06": "0.95 0.00 0.30", "quadrupole_coupling_eQVzz/h_MHz": {"HSE06": -3.56, "DD-PBE0": -3.55, "r²SCAN": -3.45, "PBEsol": -3.38, "PBEsol on the mesh": -3.34}, "η_in_HSE06": 0.44}, {"nucleus": "⁶⁹Ga", "count": 2, "place_Å": "-3.51 -1.55 -0.01", "from_the_nearest_atom_with_the_most_spin_Å": 3.27, "neighbours": "4 O at 1.81 to 1.86 Å", "spin_on_each_atom": {"HSE06": 0.005, "DD-PBE0": 0.005, "r²SCAN": 0.006, "PBEsol": 0.007, "PBEsol on the mesh": 0.007}, "spin_in_its_sphere_in_HSE06": {"s": 0.002, "p": 0.003, "d": 0.002}, "isotropic_a_MHz": {"HSE06": 8.85, "DD-PBE0": 8.6, "r²SCAN": 11.5, "PBEsol": 11.9, "PBEsol on the mesh": 10.3}, "axial_b_MHz": {"HSE06": 0.69, "DD-PBE0": 0.69, "r²SCAN": 0.73, "PBEsol": 0.83, "PBEsol on the mesh": 0.85}, "principal_values_in_HSE06_MHz": [10.2, 8.46, 7.85], "axis_of_b_in_HSE06": "0.59 0.79 0.17", "quadrupole_coupling_eQVzz/h_MHz": {"HSE06": 20.3, "DD-PBE0": 20.3, "r²SCAN": 19.8, "PBEsol": 19.8, "PBEsol on the mesh": 19.7}, "η_in_HSE06": 0.36}, {"nucleus": "⁶⁹Ga", "count": 1, "place_Å": "2.91 0.00 0.15", "from_the_nearest_atom_with_the_most_spin_Å": 3.73, "neighbours": "4 O at 1.80 to 1.90 Å and 1 Li at 2.37 Å", "spin_on_each_atom": {"HSE06": 0.003, "DD-PBE0": 0.003, "r²SCAN": 0.004, "PBEsol": 0.005, "PBEsol on the mesh": 0.004}, "spin_in_its_sphere_in_HSE06": {"s": 0.001, "p": 0.002, "d": 0.001}, "isotropic_a_MHz": {"HSE06": 5.99, "DD-PBE0": 5.79, "r²SCAN": 8.62, "PBEsol": 9.03, "PBEsol on the mesh": 6.63}, "axial_b_MHz": {"HSE06": 0.49, "DD-PBE0": 0.49, "r²SCAN": 0.53, "PBEsol": 0.58, "PBEsol on the mesh": 0.59}, "principal_values_in_HSE06_MHz": [6.97, 5.69, 5.31], "axis_of_b_in_HSE06": "0.82 0.00 -0.57", "quadrupole_coupling_eQVzz/h_MHz": {"HSE06": -25.5, "DD-PBE0": -25.6, "r²SCAN": -24.6, "PBEsol": -24.5, "PBEsol on the mesh": -24.6}, "η_in_HSE06": 0.63}], "agreement_between_methods": {"about": "Each is against HSE06. The overlap is 1 − Σ|s − s′|/Σ(|s| + |s′|) over all atoms, and is 1 where their spins are the same. The counts and the mean are over the shells above that have a principal value of 5 MHz or more in HSE06, and the mean is of the changes' sizes, in the principal value whose axis lies nearest to that of HSE06's largest. DD-PBE0 has nearly HSE06's share of exact exchange in this host, so their agreement is little test.", "DD-PBE0": {"overlap_of_the_atoms'_spins": 1.0, "shells_with_the_same_sign_of_a": "7 of 7", "same_strongest_shell": true, "mean_change_in_the_largest_principal_value_percent": 1}, "r²SCAN": {"overlap_of_the_atoms'_spins": 0.98, "shells_with_the_same_sign_of_a": "7 of 7", "same_strongest_shell": true, "mean_change_in_the_largest_principal_value_percent": 20}, "PBEsol": {"overlap_of_the_atoms'_spins": 0.96, "shells_with_the_same_sign_of_a": "7 of 7", "same_strongest_shell": true, "mean_change_in_the_largest_principal_value_percent": 19}}, "host_crystal": {"space_group": "C2/m", "primitive_cell_Å": ["0.0000 3.0398 0.0000", "-1.3888 0.0000 5.6410", "6.1283 -1.5199 0.0022"], "supercell_matrix": [[-2, -2, -1], [-4, 1, 0], [1, -1, -2]], "nearest_image_Å": 12.6}, "run_times": ["a rough start in PBEsol or PBEsol+U, an HSE06 relaxation, and the couplings in HSE06 and then in the three other methods, and in PBEsol on a mesh, in VASP (171 atoms): 42,684 s on 32 vCPUs (AMD EPYC)."]}